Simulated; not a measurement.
{"formula": "Ba2ErNbO6", "space_group": "Fm-3m", "property": "large polarons", "method": {"name": "r²SCAN, by Fröhlich's model and Feynman's solution of it, from the band masses, the Born charges and the vibrations at Γ", "program": "our DFT code", "known_error": "In our tests on six simple semiconductors and halides, the electrons' coupling lay within 20% of the value that follows from measurements in five (listed by Devreese, arXiv:cond-mat/0004497) and was half of it in CuCl (whose measured phonon we took from memory), and holes, edges of d or f bands and compounds of Pb, Bi or Po weren't tested; none of those tests used our PAW files with 4f in the core."}, "notes": ["With 4f held in the core, the band edges are those of the other electrons, and the real crystal may have a 4f level between them.", "Masses are in electron masses, at the polar phonons' energy from each band edge, and α is the Fröhlich coupling. The model leaves out short-range forces, which can trap a carrier whatever its α.", "The remaining notes are on the crystal's structure and ground state.", "Er is calculated as trivalent, with its 4f electrons held in the core, so their moment and levels are left out. Its PAW file is pslibrary's, regenerated with an added f projector that was set by agreement with VASP.", "The gap in r²SCAN is usually too narrow, but the 4f levels that are left out, above all Pr's and Tb's, can really lie inside a wide gap, and make the real one narrower still."], "caution": "Some of these results are doubtful; see the notes after them.", "values": {"electron_frohlich_coupling": null, "electron_polaron_binding_meV": null, "electron_polaron_mass_m_e": null, "hole_frohlich_coupling": null, "hole_polaron_binding_meV": null, "hole_polaron_mass_m_e": null, "mean_longitudinal_polar_phonon_meV": null}, "structure": {"cell": {"a": 8.419}, "sites": [["Ba", "8c", 0.25, 0.25, 0.25], ["Er", "4a", 0, 0, 0], ["Nb", "4b", 0.5, 0.5, 0.5], ["O", "24e", 0.2629, 0, 0]], "relaxed_in": "r²SCAN", "starting_structure": "a calculated one from the Materials Project"}, "ground_state": {"method": "r²SCAN", "program": "our DFT code", "energy_above_hull_meV_per_atom": 0, "magnetic_order_without_4f_moments": "none"}, "notes_on_the_results": {"notes": ["A vibration at Γ is imaginary, at 57i cm⁻¹, so the crystal would distort. That vibration's kinetic energy is 100% O.", "ε∞ is 4.44. What follows is for the undistorted crystal, and leaves out any vibration that stays imaginary with the long wave's own field. By the others, 1/ε∞ − 1/ε₀, as a mean over directions, is 0.204. The longitudinal polar modes that screen most lie between 31 and 87 meV. Of all this, only ε∞ counts as a value.", "Electrons, at Γ: the conductivity mass is 0.75, and α uses ⟨√m⟩² = 1.0, over 3 bands. Summed over the polar modes, α is 3.05, and with a mean phonon of 65 meV the length √(ħ/2mω) is 7.6 Å. The polaron is bound by 206 meV, and its mass is 1.6. With the band's anisotropy, the coupling is taken to add to the polaron's mass as α = 3.53 would in a round band. The bands' mixing, which is left out, would make the polaron heavier. By direction and band, the masses run from about 0.47 to 14 or more, so one mass stands for them only roughly. At 0.75 Å⁻¹ from this edge the band is still within 0.03 eV of it, where even the heaviest fitted mass would put it 0.16 eV away. So the band is flatter along that way than the model takes it to be, or has another valley there, and these carriers' values are rough. None of these numbers for the electrons counts as a value, since the crystal would distort.", "Holes, at Γ: the conductivity mass is 2.0, and α uses ⟨√m⟩² = 2.1, over 3 bands. Summed over the polar modes, α is 4.40, and with a mean phonon of 65 meV the length √(ħ/2mω) is 5.3 Å. The polaron is bound by 304 meV, and its mass is 6.9. The bands' mixing, which is left out, would make the polaron heavier. By direction and band, the masses run from about 1.0 to 16 or more, so one mass stands for them only roughly. So heavy a carrier, with so short a length, may really be a small polaron, which this model doesn't describe. None of these numbers for the holes counts as a value, since the crystal would distort."]}, "run_times": {"this_property": ["Our DFT code, r²SCAN DFPT Γ-point phonons, permittivity and Born charges with their ground state (10 atoms, 4×4×4 k-mesh, 4×4×4 k-mesh for the field's response in a reduced basis, 8×8×8 k-mesh for the sum of the electric susceptibility): 4.9 min on 4 vCPUs (AMD EPYC).", "Our DFT code, r²SCAN single point with band energies (10 atoms, 4×4×4 k-mesh, bands at 49 k-points): 15 s on 4 vCPUs (AMD EPYC).", "Together these used 21 vCPU-minutes."]}}